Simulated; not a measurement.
{"formula": "HgTe", "space_group": "F-43m", "property": "dilute substitutional solute", "of": {"solute": "Zn"}, "method": {"name": "r²SCAN+rVV10 supercell, relaxed in a fixed cell and corrected for its strain", "program": "dft", "known_error": "In pure non-magnetic metals, plain r²SCAN missed 22 measured heats of solution by 0.13 eV on average and up to 0.5, 32 changes of volume by 0.6 Å³ and up to 3.8, with transition metals' the worst, and 18 bindings with a vacancy by 0.07 eV and up to 0.2, and all three heats at saturation were 0.3 to 0.7 eV too high; no compound was checked."}, "notes": ["One atom of Zn took the place of one of Hg or Te in a supercell of 54 atoms that repeats every 13.8 Å, and the atoms were relaxed in the fixed cell. Each of two unlike sites was calculated.", "No site between the atoms was calculated. Each relaxation kept its starting symmetry, so a lower form with less would have been missed. Zero-point motion and the entropy of vibrations are left out.", "The values leave out spin–orbit coupling."], "caution": "Some of these results are doubtful; see the notes after them.", "structure": {"cell": {"a": 6.526}, "sites": [["Hg", "4a", 0, 0, 0], ["Te", "4c", 0.25, 0.25, 0.25]], "relaxed_in": "r²SCAN+rVV10", "starting_structure": "a measured one from the Crystallography Open Database"}, "values": {"replaces": "Hg", "heat_of_solution_from_its_element_eV": -0.97, "chemical_potential_of_the_replaced_atom_for_that_heat_from_its_element_eV": -0.32, "heat_of_solution_at_saturation_eV": 0.1, "change_of_volume_Å3_per_solute_atom": -14.4}, "ground_state": {"method": "r²SCAN+rVV10", "program": "dft", "energy_above_hull_meV_per_atom": 0, "magnetic_order": "none"}, "notes_on_the_results": {"notes": ["Its heat of solution on Hg is −0.97 eV, counted from hcp Zn (space group P6_3/mmc), so dissolving it gives off heat. That is for the growth of the host that favours the solute most, with a chemical potential, counted from the element at 0 K, of −0.32 eV for Hg, in equilibrium with elemental Te. It would be 1.78 eV on Te, in the growth that favours each. At saturation the heat on Hg is 0.10 eV, with chemical potentials, counted from the elements at 0 K, of −0.75 eV for Zn and 0.00 eV for Hg, in equilibrium with solid ZnTe from the Materials Project. The higher that is, the less dissolves.", "Relaxing moves the nearest atoms: 4 Te by 0.15 Å inwards on average. By the cell's stress and the host's bulk modulus, each atom of Zn would shrink the crystal by 14.4 Å³, or 42% of a mean atom's volume. No moment was put on the solute.", "Only the neutral solute was calculated. The host's bands only touch or overlap slightly, so the real crystal may have a gap, and a charged solute may then cost less.", "The remaining notes are on the crystal's structure and ground state.", "The ground state's bands, in r²SCAN+rVV10, touch or overlap only slightly, and that functional can close a real gap."]}, "run_times": {"this_property": ["Choice of a supercell: 4 s on 16 vCPUs (AMD EPYC).", "r²SCAN+rVV10 single point, 3 runs (2 atoms, 15×15×15 k-mesh): 7 to 9 s each on 4 vCPUs (AMD EPYC), summing to 23 s.", "r²SCAN+rVV10 single point, 2 runs (54 atoms, 5×5×5 k-mesh): 86 to 93 s each on 16 vCPUs (AMD EPYC).", "r²SCAN+rVV10 relaxation in a fixed cell, 4 runs (54 atoms, 2×2×2 k-mesh): from 26 s (4 steps) to 42 s (5 steps) on 16 vCPUs (AMD EPYC), summing to 2.1 min.", "Together these used 83 vCPU-minutes.", "Its runs, timed or not, include those on the perfect crystal, but not any shared ones behind its elements' energies and its competing phases."]}}